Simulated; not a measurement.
{"stack_from_the_bottom_up": "Ir(111) | 4 atomic planes of ZrN(001) | Ir(111)", "subject": "The electrical resistance and the adhesion of a thin crystalline layer between two conductors, as at the floor of a via in a chip's wiring.", "series": ["Conductors on both sides of 4 atomic planes of ZrN(001) (what changes is the conductor, and with it the match of the lattices)", "Liners between two crystals of Ir(111) (what changes is the liner, which is one sheet, a film of about 1 nm, or a few such films)"], "method": {"structure": "Plane-wave PAW r²SCAN in our DFT code, at 0 K, with a smooth cutoff centred on 570 eV and no spin–orbit coupling. The slab has 74 atoms and 32 Å², with vacuum beyond it and a dipole correction. Its crystals share one plane lattice, at which each bulk was relaxed along the normal. Each lead's outer planes keep that bulk's spacing, and the upper ones move as one block. The rest was relaxed with 24 k-points in the plane and 0.2 eV of Gaussian smearing, without spin.", "search": "The learned potentials PET-MAD-XS and PET-MAD proposed forms, in 360 relaxations and short anneals. Those varied each crystal's translation and twin, and the number of each lead's atoms at its face (by whole formula units), which come from or go to its bulk. 2 of 2 independent searches ended within 0.01 J/m² of PET-MAD's lowest. r²SCAN relaxed 3 forms, and the lowest that kept both leads' crystals whole is given. The faces, their terminations and orientation, and the repeat were chosen, and not searched. The interfaces were kept sharp, so mixing and reaction weren't tried.", "resistance": "Landauer transmission at zero bias between two semi-infinite perfect crystals, from plane-wave PAW DFT in our DFT code, in r²SCAN, PBEsol, LAK (the meta-GGA of Lebeda, Aschebrock and Kümmel) and PBEsol+SOC (with spin–orbit coupling), all on one structure. The junction's potential comes from a slab of 124 atoms, with about 15 Å or more of each crystal, k-points that span 38 Å or more, a Gaussian smearing of 0.1 eV and no search for lower electronic states. Each crystal's potential comes from a bulk run of its own. The plane waves fade out smoothly around 570 eV in r²SCAN, 480 eV in PBEsol, 570 eV in LAK and 480 eV in PBEsol+SOC. The conductance per area, G, is averaged over the electrons' energies at 300 K, with the atoms at rest, and is summed over 3,878 inequivalent k-points in r²SCAN, which the program refined. With G₁ and G₂ the perfect crystals' ballistic conductances, the specific resistance is 1/G − (1/G₁ + 1/G₂)/2, a formula that takes the arriving electrons' directions to be randomised. 1 fΩ m² is 10⁻¹⁵ Ω m².", "adhesion": "The work of adhesion parts two materials. A bare lead is left with a perfect, pure face, for which any atoms come from or go to its bulk, and a film stays on its other side. The stack has the same layers from both ends, so only its upper side was parted. Each half keeps the stack's plane lattice, and was shaken and relaxed by r²SCAN, with no search for reconstructions. The energies are single points with 54 k-points and 0.15 eV of smearing, extrapolated to none, each with a search for lower electronic states, which tries other magnetic orders in r²SCAN only. PBEsol and RPBE use r²SCAN's structures, scaled evenly to their own mean volume of the two leads."}, "checks_and_errors": {"resistance": "This method missed its lab check. On sharp joins of 27 pairs of elemental metals, the main method differed from the resistances measured in cold, mostly sputtered multilayers by a factor of 1.8 on average, with 16 too high, and several off by over threefold. A magnet counted by a quarter of the sum of its two spins' resistances. Without the 4 pairs that mix most in those samples the mean factor was 1.6. Where two pairs' measurements differ by over 75%, it ordered them rightly 83% of the time. Through a layer of h-BN it was many orders of magnitude under the one measurement, whose transferred sheet may not have been in clean contact. We found no usable measurement for a conducting liner, a residue or a compound's join. As a second code, SIESTA with TBtrans repeated 88 of our smaller junctions in PBEsol, on the same structures and by the same formula. Of those, 53 had a liner or residue, and 81 were drawn at random. It gave no result on 2 more. It hadn't finished 2 more. Our DFT code's whole resistance differed from SIESTA's by a median 1.9%, and by at most 17%.", "adhesion": "Works of adhesion missed our lab check, on 12 similar pairs, nearly all with Cu. Clean cells at 0 K differed from the measurements, most of which were made hot, by 99% of their size on average (10 too high).", "our_tests_of_these_stacks": "In 12 stacks, longer leads with refined k-points moved the resistance by under 4%, but by 9% through graphene. In eight, denser k-points moved the work by under 1%. Relaxing 4 Å more of each lead moved the work by up to 3%, and the resistance by up to 4% in six joins and by 5, 9 and 21% through three crystalline films. In 11 such stacks drawn at random, a search of twice the effort from another seed found a form over 0.01 J/m² lower once, by 0.08 J/m². The match matters more: Mo(001) | TiN(001) | Mo(001) had about three times the resistance and twice the adhesion with Mo[100] along TiN[110], atom for atom, as with their cube axes aligned, at 8:9 cells.", "limits": "The film has no vacancies or grain boundaries, and its atoms are at rest, so it lacks a real film's own resistivity, and its resistance needn't rise with its thickness. A real liner is often amorphous, off its formula or oxidised. A small repeat has no widely spaced misfit dislocations, and fixes the crystals' orientation and strain."}, "layers_in_r²SCAN": {"lower Ir": {"crystal": "fcc", "surface_cells": 5, "principal_strains_in_the_plane_percent": [0.4, -0.9], "strain_along_the_normal_percent": 0.1}, "ZrN": {"crystal": "rock salt", "surface_cells": 3, "principal_strains_in_the_plane_percent": [1.8, -0.8], "height_from_its_lowest_atom_to_its_highest_A": 7.83, "mean_and_largest_distance_of_an_atom_from_its_crystal's_site_A": [0.18, 0.48], "least_angle_between_its_closest_rows_of_metal_atoms_and_those_of_the_crystal_below_deg": 14}, "upper Ir": {"crystal": "fcc", "surface_cells": 5, "principal_strains_in_the_plane_percent": [0.4, -0.9], "strain_along_the_normal_percent": 0.1, "least_angle_between_its_closest_rows_of_metal_atoms_and_those_of_the_crystal_below_deg": 14, "orientation": "the lower lead's"}, "atoms_added_to_the_lower_and_the_upper_lead's_perfect_face": [0, 0]}, "resistance": {"by_method": {"r²SCAN": {"specific_resistance_fOhm_m2": 23.0, "conductance_per_fOhm_m2": 0.04246, "perfect_crystal's_ballistic_conductance_per_fOhm_m2": 1.9, "percent_of_channels_reflected": 97.8, "program's_estimate_of_the_k_sum's_error_in_the_conductance_percent": 1.0}, "PBEsol": {"specific_resistance_fOhm_m2": 17.9, "conductance_per_fOhm_m2": 0.05419, "perfect_crystal's_ballistic_conductance_per_fOhm_m2": 1.92, "percent_of_channels_reflected": 97.2, "change_in_the_resistance_on_every_other_k_point_percent": 5.4}, "LAK": {"specific_resistance_fOhm_m2": 25.6, "conductance_per_fOhm_m2": 0.0382, "perfect_crystal's_ballistic_conductance_per_fOhm_m2": 1.87, "percent_of_channels_reflected": 98.0, "program's_estimate_of_the_k_sum's_error_in_the_conductance_percent": 1.0}, "PBEsol+SOC": {"specific_resistance_fOhm_m2": 19.7, "conductance_per_fOhm_m2": 0.04932, "perfect_crystal's_ballistic_conductance_per_fOhm_m2": 1.82, "percent_of_channels_reflected": 97.3, "program's_estimate_of_the_k_sum's_error_in_the_conductance_percent": 1.0}}, "range_across_methods_as_percent_of_their_mean": 35.7, "what_it_adds_to_a_via_of_10_by_10_nm_in_r²SCAN_ohm": 230}, "adhesion": {"ZrN | upper Ir": {"work_of_adhesion_J_m2": {"r²SCAN": 3.11, "PBEsol": 2.66, "RPBE": 2.2}, "work_functions_of_the_parted_faces_in_r²SCAN_eV": {"lower half": 2.18, "upper half": 5.56}}}, "with_copper_for_comparison": {"Cu(111) | 4 atomic planes of ZrN(001) | Cu(111)": {"specific_resistance_fOhm_m2": {"r²SCAN": 3.29, "PBEsol": 2.93, "LAK": 3.41}, "least_work_of_adhesion_J_m2": {"r²SCAN": 1.67, "PBEsol": 1.65, "RPBE": 1.0}}}, "bonds_and_charges_in_r²SCAN": {"lower Ir | ZrN": {"spacing_of_the_two_first_layers_A": 2.69, "their_ranges_of_heights_A": [0.02, 0.59], "pairs_of_the_two_materials": {"Ir-N": {"shortest_A": 3.21}, "Ir-Zr": {"shortest_A": 2.7, "within_3.43_A": {"per_nm2": 31.4, "mean_A": 2.96}}}, "atoms_at_the_interface": {"lower Ir": {"Ir": {"atoms": 5, "mean_bader_charge_e": -0.38}}, "ZrN": {"Zr": {"atoms": 3, "mean_bader_charge_e": 2.05}, "N": {"atoms": 3, "mean_bader_charge_e": -1.77}}}}, "ZrN | upper Ir": {"spacing_of_the_two_first_layers_A": 2.69, "their_ranges_of_heights_A": [0.59, 0.03], "pairs_of_the_two_materials": {"N-Ir": {"shortest_A": 3.2}, "Zr-Ir": {"shortest_A": 2.69, "within_3.43_A": {"per_nm2": 28.3, "mean_A": 2.9}}}, "atoms_at_the_interface": {"ZrN": {"Zr": {"atoms": 3, "mean_bader_charge_e": 2.05}, "N": {"atoms": 3, "mean_bader_charge_e": -1.77}}, "upper Ir": {"Ir": {"atoms": 5, "mean_bader_charge_e": -0.38}}}}, "the leads' deeper relaxed planes": {"lower Ir": {"Ir": {"atoms": 10, "mean_bader_charge_e": 0.01}}, "upper Ir": {"Ir": {"atoms": 10, "mean_bader_charge_e": 0.01}}}, "net_bader_charge_e_per_nm2": {"lower Ir": -5.7, "ZrN": 11.4, "upper Ir": -5.7}}, "structure": {"about": "The relaxed slab. Its first 10 atoms and its next 10 are perfect crystal, which the lower and the upper lead continue.", "cell_A": [[4.6681, 0.0, 0.0], [-2.334, 6.8244, 0.0], [0.0, 0.0, 44.0]], "atoms_A": [["Ir", 1.576, 5.46, 8.723], ["Ir", 3.91, 1.365, 8.723], ["Ir", -0.758, 4.095, 8.723], ["Ir", 1.576, 0.0, 8.723], ["Ir", 1.576, 2.73, 8.723], ["Ir", 3.137, 0.0, 6.5], ["Ir", 3.137, 2.73, 6.5], ["Ir", -1.531, 5.46, 6.5], ["Ir", 0.803, 1.365, 6.5], ["Ir", 0.803, 4.095, 6.5], ["Ir", 1.553, 3.721, 34.664], ["Ir", 1.553, 6.451, 34.664], ["Ir", -0.781, 2.356, 34.664], ["Ir", -0.781, 5.086, 34.664], ["Ir", 1.553, 0.991, 34.664], ["Ir", 2.326, 2.356, 36.887], ["Ir", 2.326, 5.086, 36.887], ["Ir", -0.008, 0.991, 36.887], ["Ir", -0.008, 3.721, 36.887], ["Ir", -0.008, 6.451, 36.887], ["Ir", 3.902, 1.39, 15.396], ["Ir", -0.781, 4.127, 15.373], ["Ir", -0.782, 6.808, 15.371], ["Ir", 1.565, 2.705, 15.383], ["Ir", 1.557, 5.445, 15.395], ["Ir", 3.115, 2.733, 13.142], ["Ir", -1.539, 5.461, 13.135], ["Ir", 0.776, 1.363, 13.142], ["Ir", 0.795, 4.096, 13.15], ["Ir", 3.128, -0.001, 13.152], ["Ir", 2.349, 4.096, 10.92], ["Ir", 0.015, 0.0, 10.922], ["Ir", 0.014, 2.734, 10.93], ["Ir", 0.015, 5.46, 10.917], ["Ir", 2.348, 1.363, 10.931], ["Zr", 0.444, 1.02, 17.788], ["Zr", 2.751, 3.286, 17.778], ["Zr", 0.335, 5.563, 17.795], ["N", 0.394, 3.292, 18.365], ["N", 2.745, 5.563, 18.37], ["N", 2.718, 1.016, 18.367], ["Zr", 0.399, 3.289, 20.414], ["Zr", 2.72, 5.564, 20.414], ["Zr", 2.744, 1.016, 20.414], ["N", 0.404, 5.565, 20.544], ["N", 0.391, 1.015, 20.543], ["N", 2.733, 3.289, 20.549], ["Zr", 0.389, 5.563, 22.972], ["Zr", 0.411, 1.014, 22.972], ["Zr", 2.727, 3.291, 22.972], ["N", 2.725, 1.014, 22.843], ["N", 0.399, 3.29, 22.84], ["N", 2.738, 5.564, 22.841], ["Zr", 2.797, 1.015, 25.589], ["Zr", 0.362, 3.294, 25.603], ["Zr", 2.701, 5.56, 25.605], ["N", 2.739, 3.289, 25.02], ["N", 0.409, 5.564, 25.02], ["N", 0.384, 1.015, 25.016], ["Ir", 1.573, 0.987, 27.989], ["Ir", 1.563, 3.746, 27.996], ["Ir", 1.577, 6.477, 28.014], ["Ir", -0.757, 2.332, 28.014], ["Ir", -0.771, 5.059, 27.998], ["Ir", 0.0, 6.451, 30.235], ["Ir", 2.334, 2.354, 30.235], ["Ir", 2.35, 5.088, 30.245], ["Ir", 0.0, 0.99, 30.251], ["Ir", 0.017, 3.718, 30.244], ["Ir", 0.781, 5.088, 32.456], ["Ir", 3.114, 0.99, 32.469], ["Ir", 3.116, 3.717, 32.456], ["Ir", -1.554, 6.45, 32.466], ["Ir", 0.78, 2.354, 32.465]]}, "run_times": ["r²SCAN relaxation of a bulk crystal, in our DFT code (1 atoms): 6 s on 8 vCPUs (AMD EPYC).", "r²SCAN relaxation of a bulk crystal, in our DFT code (2 atoms): 8 s on 16 vCPUs (AMD EPYC).", "r²SCAN relaxation of the bulk crystals on their common plane lattice, in our DFT code (1 atoms): 68 s on 16 vCPUs (Intel Xeon).", "search for the stack's forms with the learned potentials PET-MAD-XS and PET-MAD, 2 runs (74 atoms): 316 to 434 s each on 16 vCPUs (AMD EPYC).", "r²SCAN relaxation of the stack, in our DFT code, 3 runs (74 atoms): 1,448 to 2,990 s each on 16 vCPUs (Intel Xeon).", "r²SCAN single point, in our DFT code, in which at least one calculation stopped for want of memory: 3,859 s on 16 vCPUs (Intel Xeon).", "r²SCAN single point, in our DFT code (74 atoms): 70 s on one H100.", "r²SCAN relaxation of one of the parted halves, in our DFT code, 2 runs (25 to 49 atoms): 140 to 739 s each on 16 vCPUs (Intel Xeon).", "r²SCAN single point, in our DFT code, 2 runs (25 to 49 atoms): 841 to 1,119 s each on 16 vCPUs (AMD EPYC, Intel Xeon).", "PBEsol relaxation of a bulk crystal, in our DFT code (1 atoms): 5 s on 8 vCPUs (AMD EPYC).", "PBEsol single point, in our DFT code, 3 runs (25 to 74 atoms): 189 to 1,036 s each on 16 vCPUs (AMD EPYC, Intel Xeon).", "RPBE relaxation of a bulk crystal, in our DFT code (1 atoms): 5 s on 8 vCPUs (AMD EPYC).", "RPBE single point, in our DFT code, 2 runs (25 to 49 atoms): 271 to 1,299 s each on 16 vCPUs (Intel Xeon).", "RPBE single point, in our DFT code, in which at least one calculation stopped for want of memory: 204 s on 16 vCPUs (AMD EPYC).", "RPBE single point, in our DFT code (74 atoms): 39 s on one H100.", "r²SCAN transmission in our DFT code, 2 runs (124 atoms): 78 to 484 s each on one H100.", "PBEsol transmission in our DFT code (124 atoms): 52 s on one H100.", "LAK transmission in our DFT code, 2 runs (124 atoms): 69 to 558 s each on one H100.", "PBEsol+SOC transmission in our DFT code, 2 runs (124 atoms): 220 to 1,586 s each on one H100."]}